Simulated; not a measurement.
{"formula": "Co4NiPt4", "space_group": "I4/mmm", "property": "magnetic moments under pressure", "method": {"name": "r²SCAN, from cells of slightly less and more volume with the shape and atoms relaxed, at 0 K", "program": "dft", "known_error": "In our tests of r²SCAN on three strongly magnetic metals, the net moment's fall with pressure was within 12% of the measured one in two of them, but three times too small in YFe₂, and in 29 crystals whose d ln m/d ln V was 1 or more, another meta-GGA found no magnetic order in half, and typically differed by a factor of two in the rest."}, "notes": ["The values leave out spin–orbit coupling.", "The remaining notes are on the crystal's structure and ground state.", "r²SCAN puts the magnetic metals Cr, Fe and Co too low in energy beside many of their compounds, so one that has been made can seem unstable, most of all where that element is among its competing phases.", "r²SCAN can give a metal moments that are too large, or that the real one lacks, and can choose the wrong order."], "values": {"log_moment_slope_with_log_volume": 0.53, "hydrostatic_bulk_modulus_GPa": 232}, "structure": {"cell": {"a": 7.989, "c": 3.67}, "sites": [["Co", "8i", 0.3494, 0, 0], ["Ni", "2a", 0, 0, 0], ["Pt", "8h", 0.3338, 0.3338, 0]], "relaxed_in": "r²SCAN", "starting_structure": "a calculated one from the Alexandria database"}, "ground_state": {"method": "r²SCAN", "program": "dft", "energy_above_hull_meV_per_atom": 54, "magnetic_order": "ferromagnetic"}, "notes_on_the_results": {"notes": ["With 2% less and more volume (steps of 0.02 in ln V), and the shape and atoms relaxed, in the same magnetic order, the pressure changes by +4.86 and −4.41 GPa, which is a bulk modulus of 232 GPa. Each 1% of volume changes a by 0.30% and c by 0.39%.", "The integral of the spin density's size, which is 1.30 μB per atom, changes by −1.18% when squeezed and by +0.93% when stretched, so d ln m/d ln V is 0.53. The net moment changes by −0.108 and +0.079 μB per formula unit."]}, "run_times": {"this_property": ["r²SCAN relaxation in a fixed cell, 7 runs (9 atoms, 1,029 k-points, spin-polarised): from 20 s (2 steps) to 59 s (4 steps) on 16 vCPUs (Intel Xeon), summing to 3.8 min."]}}